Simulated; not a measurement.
{"formula": "C12H12AgNO3S", "space_group": "P2_1", "property": "Bader charges", "method": {"name": "r²SCAN+rVV10, with Bader's analysis of the density", "program": "our DFT code", "known_error": "In our tests on over 100 crystals, our DFT code's and VASP's mean charges of an element differed by 0.01 e in the median, and by about 0.3 e at most, in perchlorates, where our DFT code's match a calculation with all the electrons."}, "notes": ["Sites are numbered by element in the order of the structure's list, and are given only where an element's atoms differ by 0.05 e or more.", "A Bader charge is not an oxidation state: in a salt it's usually smaller, and in an alloy it also counts how the atoms share the space.", "Our own script averages the atoms' charges, and gives any maximum of the density on a bond between two like atoms of a non-metal or metalloid to those atoms.", "The remaining notes are on the crystal's structure and ground state.", "r²SCAN+rVV10 puts Cu's and Ag's filled d levels too high, so such a compound's gap is typically 0.6 to 1.1 eV too narrow, and can close."], "values": {"mean_charges_e": {"Ag": 0.7, "C": 0.04, "O": -1.39, "N": -1.31, "H": 0.07, "S": 3.37}, "charges_of_unlike_sites_e": {"C1": -0.03, "C2": -0.21, "C3": -0.03, "C4": -0.02, "C5": -0.01, "C6": -0.04, "C7": 0.5, "C8": -0.02, "C9": -0.04, "C10": 0.52, "C11": -0.04, "C12": -0.05, "H1": 0.09, "H2": 0.07, "H3": 0.09, "H4": 0.13, "H5": 0.04, "H6": 0.09, "H7": 0.04, "H8": 0.03, "H9": 0.11, "H10": 0.02, "H11": 0.09, "H12": 0.09}, "mean_basin_volumes_Å3": {"Ag": 20.4, "C": 10.5, "O": 16.3, "N": 13.0, "H": 6.2, "S": 5.1}}, "structure": {"cell": {"a": 8.856, "b": 5.466, "c": 12.088, "beta": 94.31}, "sites": [["Ag", "2a", 0.1972, -0.0165, 0.0465], ["C", "2a", 0.016, 0.7101, 0.6437], ["C", "2a", 0.0242, 0.9285, 0.7027], ["C", "2a", 0.116, 0.6695, 0.5623], ["C", "2a", 0.1323, 0.1037, 0.6815], ["C", "2a", 0.2259, 0.8419, 0.5401], ["C", "2a", 0.2326, 0.0589, 0.6013], ["C", "2a", 0.2564, 0.4408, 0.9108], ["C", "2a", 0.3333, 0.7991, 0.4518], ["C", "2a", 0.3194, 0.6047, 0.8398], ["C", "2a", 0.4516, 0.1676, 0.895], ["C", "2a", 0.4537, 0.5444, 0.7943], ["C", "2a", 0.479, 0.8206, 0.1776], ["O", "2a", 0.0188, 0.3447, 0.0915], ["O", "2a", 0.0989, 0.7395, 0.1719], ["O", "2a", 0.2413, 0.3646, 0.2217], ["N", "2a", 0.3212, 0.2252, 0.9386], ["H", "2a", 0.0671, 0.0731, 0.3383], ["H", "2a", 0.1078, 0.501, 0.5151], ["H", "2a", 0.1366, 0.2739, 0.7272], ["H", "2a", 0.1496, 0.4797, 0.9454], ["H", "2a", 0.3115, 0.6255, 0.409], ["H", "2a", 0.2614, 0.7751, 0.8201], ["H", "2a", 0.3164, 0.1969, 0.585], ["H", "2a", 0.3237, 0.9453, 0.3898], ["H", "2a", 0.3764, 0.7601, 0.2124], ["H", "2a", 0.4506, 0.7998, 0.4875], ["H", "2a", 0.4936, 0.1698, 0.2606], ["H", "2a", 0.5014, -0.0078, 0.9184], ["S", "2a", 0.0946, 0.4721, 0.1878]], "relaxed_in": "r²SCAN+rVV10", "starting_structure": "a measured one from the Crystallography Open Database"}, "ground_state": {"method": "r²SCAN+rVV10", "program": "our DFT code", "energy_above_hull_meV_per_atom": 219, "magnetic_order": "none"}, "notes_on_the_results": {"notes": ["The remaining notes are on the crystal's structure and ground state.", "Its volume ends 7% smaller than in the measured structure from which it began. The calculation leaves out thermal and zero-point expansion."]}, "run_times": {"this_property": ["Our DFT code, r²SCAN+rVV10 single point with Bader charges (60 atoms, 72 k-points): 52 s on 16 vCPUs (AMD EPYC)."]}}